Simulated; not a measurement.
{"formula": "Mn2(OH)2BrCl", "space_group": "P3m1", "property": "effective masses", "method": {"name": "r²SCAN+U+rVV10 without spin–orbit coupling or phonons, as the bare bands' conductivity masses, averaged over each edge's carriers at 300 K", "program": "The DFT code and BoltzTraP2 26.3.1"}, "notes": ["A carrier's mass is the harmonic mean over directions.", "The distance to the next band is the least at one k-point, among the states within 0.1 eV of the edge.", "The masses are averaged over magnetic domains.", "The moments are held in their order, which a real crystal may have lost at 300 K. Another order, even of nearly the same energy, can halve or double a heavy mass.", "Values are capped at 50 mₑ. A heavier mass is only rough, and the interpolation's noise can make it far too light.", "The magnetic cell is 4 times as large as the crystal's primitive cell. That folds the bands, so the next band can be the same one, brought from another wavevector.", "These masses can depend strongly on the U, and with the same U two codes differed by a quarter in one of our tests. Real carriers in such a crystal may hop as small polarons, which are left out.", "The remaining notes are on the crystal's structure and ground state.", "In our tests on oxides of divalent Mn or Ni, the gap in r²SCAN with a U was mostly too narrow, by up to 1.8 eV.", "r²SCAN+U+rVV10 can choose the wrong magnetic order, or give one to a crystal that really has none."], "caution": "Some of these results are doubtful; see the notes after them.", "values": {"electron_mass_mₑ": 0.38, "electron_masses_by_direction_mₑ": {"in the ab plane": 0.41, "along c": 0.33}, "electron_density_of_states_mass_mₑ": 0.38, "effective_density_of_conduction_states_at_300_K_per_cm3": 5.8e+18, "distance_to_the_next_conduction_band_of_its_spin_eV": 1.05, "hole_mass_mₑ": 3.3, "hole_masses_by_direction_mₑ": {"in the ab plane": 2.2, "along c": "over 50"}, "hole_density_of_states_mass_mₑ": 6.0, "effective_density_of_valence_states_at_300_K_per_cm3": 3.7e+20, "distance_to_the_next_valence_band_of_its_spin_eV": 0.0}, "structure": {"cell": {"a": 3.545, "c": 10.298}, "sites": [["Mn", "1a", 0, 0, 0], ["Mn", "1b", "1/3", "2/3", 0.4846], ["O", "1c", "2/3", "1/3", 0.4132], ["O", "1c", "2/3", "1/3", 0.9286], ["H", "1c", "2/3", "1/3", 0.3191], ["H", "1c", "2/3", "1/3", 0.8343], ["Br", "1a", 0, 0, 0.663], ["Cl", "1b", "1/3", "2/3", 0.1616]], "relaxed_in": "r²SCAN+U+rVV10 (U = 1.7 eV on Mn)", "starting_structure": "a calculated one from the Open Quantum Materials Database"}, "ground_state": {"method": "r²SCAN+U+rVV10", "program": "dft", "energy_above_hull_meV_per_atom": 23, "magnetic_order": "antiferromagnetic"}, "notes_on_the_results": {"notes": ["Holes: 2.18 mₑ in the ab plane and 1500 along c, with a harmonic mean of 3.26. Their density-of-states mass, with all bands and valleys, is 5.99 mₑ. At the edge's own wavevector, the next band of its spin lies 0.01 eV lower. Among the states within 0.1 eV of the edge, that vertical distance falls to zero.", "The remaining notes are on the crystal's structure and ground state.", "In rougher runs, whose k-points may differ, another magnetic order lies only 1.9 meV per Mn above the one that is given, and has a gap in r²SCAN+U+rVV10 that is about 0.6 eV narrower."], "on_the_method": {"known_error": "We have no test on magnets or on bands as narrow as its holes', whose masses depend strongly on the functional and the U, and whose real carriers often hop as small polarons."}}, "run_times": {"this_property": ["r²SCAN+U+rVV10 single point with band energies, 7 runs (32 atoms, 144 k-points, spin-polarised): from 41 s (bands at 1 k-point) to 6.5 min (bands at 320 k-points) on 16 vCPUs (Intel Xeon), summing to 23 min.", "BoltzTraP2, band interpolation and Boltzmann transport (32 atoms, 10 bands, 748 irreducible k-points): 24 s on 4 vCPUs (AMD EPYC).", "Together these used 6.2 vCPU-hours."]}}